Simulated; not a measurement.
{"formula": "MoAs4", "space_group": "C2/c", "property": "Bader charges", "method": {"name": "r²SCAN, with Bader's analysis of the density", "program": "our DFT code", "known_error": "In our tests on over 100 crystals, our DFT code's and VASP's mean charges of an element differed by 0.01 e in the median, and by about 0.3 e at most, in perchlorates, where our DFT code's match a calculation with all the electrons."}, "notes": ["Sites are numbered by element in the order of the structure's list, and are given only where an element's atoms differ by 0.05 e or more.", "A Bader charge is not an oxidation state: in a salt it's usually smaller, and in an alloy it also counts how the atoms share the space.", "Our own script averages the atoms' charges, and gives any maximum of the density on a bond between two like atoms of a non-metal or metalloid to those atoms.", "Electrons between the atoms, as in an electride, count as an atom's unless the density has a maximum there."], "values": {"mean_charges_e": {"Mo": 0.71, "As": -0.18}, "charges_of_unlike_sites_e": {"As1": -0.08, "As2": -0.27}, "mean_basin_volumes_Å3": {"Mo": 16.1, "As": 20.7}}, "structure": {"cell": {"a": 5.749, "b": 11.87, "c": 6.181, "beta": 110.25}, "sites": [["Mo", "4e", 0, 0.0559, 0.25], ["As", "8f", 0.2248, 0.2832, 0.8071], ["As", "8f", 0.2289, 0.4106, 0.3256]], "relaxed_in": "r²SCAN", "starting_structure": "a calculated one from the Alexandria database"}, "ground_state": {"method": "r²SCAN", "program": "our DFT code", "energy_above_hull_meV_per_atom": 66, "magnetic_order": "none"}, "run_times": {"this_property": ["Our DFT code, r²SCAN single point with Bader charges (10 atoms, 525 k-points): 16 s on 16 vCPUs (AMD EPYC)."]}}